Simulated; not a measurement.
{"formula": "Rb2Cu2TiS4", "space_group": "P4_2/mcm", "property": "relaxed structure and ground state", "method": {"name": "revPBE+D3", "program": "dft", "in_general": "The crystal is relaxed with density functional theory in a plane-wave PAW code, using revPBE+D3, with spin. That is revPBE, a GGA functional, with the D3(BJ) correction for dispersion forces. DFT starts from a learned potential's guess (PET-MAD or PET-OMat) where that lies near the starting structure, and from the starting structure too where the guess goes far. A few collinear magnetic orders are tried wherever a moment survives, and the relaxation keeps the starting symmetry unless such an order lowers it. All this is at 0 K, for perfectly ordered crystals, without zero-point energy, spin–orbit coupling or a Hubbard U."}, "structure": {"cell": {"a": 5.504, "c": 13.102}, "sites": [["Rb", "4i", 0.2606, 0.2606, 0], ["Cu", "4e", 0, 0.5, 0.25], ["Ti", "2b", 0, 0, 0.25], ["S", "8o", 0.2423, 0.2423, 0.3476]], "relaxed_in": "revPBE+D3", "starting_structure": "a measured one from the Crystallography Open Database", "before_relaxation": {"space_group": "P4_2/mcm", "cell": {"a": 5.605, "c": 13.154}, "sites": [["Rb", "4i", 0.2631, 0.2631, 0], ["Cu", "4e", 0, 0.5, 0.25], ["Ti", "2b", 0, 0, 0.25], ["S", "8o", 0.2368, 0.2368, 0.348]]}}, "values": {"volume_Å3_per_atom": 22.05, "density_g_per_cm3": 3.97, "formation_energy_eV_per_atom": -1.04, "band_gap_eV": 1.65, "least_direct_gap_eV": 1.85, "magnetic_order": "none"}, "measured": ["Measured at 153 K: a = 5.605 Å and c = 13.154 Å (Huang and Ibers, Inorganic Chemistry, 2001; COD 4319681). The relaxed volume is 4.0% smaller. In the measured cell, the relaxed fractional coordinates put every atom within 0.05 Å of its measured place."], "notes_on_the_results": {"notes": ["Relaxed Rb₂Cu₂TiS₄: space group P4_2/mcm, 18 atoms in the primitive cell, 22.05 Å³ per atom, 3.97 g/cm³", "Neighbours: Rb has 8 S (4 at 3.39 and 4 at 3.42 Å) [RbS₈ cube]. Cu has 4 S at 2.33 Å and 2 Ti at 2.75 Å [CuS₄ tetrahedron, angles 105 to 113°]. Ti has 4 S at 2.28 Å and 4 Cu at 2.75 Å [TiS₄ tetrahedron]. S has 1 Ti at 2.28 Å, 2 Cu at 2.33 Å and 4 Rb (2 at 3.39 and 2 at 3.42 Å). The shortest Rb–Rb distance is 3.73 Å, Rb–Cu 3.81 Å, Rb–Ti 3.85 Å and Cu–Cu 3.89 Å.", "Formation energy: −1.040 eV per atom, from bcc Rb (space group Im-3m), fcc Cu (space group Fm-3m), ω-Ti (space group P6/mmm; revPBE+D3 puts this form 19 meV per atom lower than hcp Ti) and orthorhombic S₈ (space group Fddd).", "Magnetism: no moments survive from a start with parallel spins.", "Band gap (revPBE+D3): 1.65 eV, indirect, from M to Γ. The least direct gap is 1.85 eV, at Γ."]}, "run_times": {"this_calculation": ["revPBE+D3 single point, 2 runs (18 atoms): 13 s (100 k-points) and 19 s (32 k-points, spin-polarised) on 4 vCPUs (AMD EPYC).", "revPBE+D3 relaxation (18 atoms, 32 k-points, 5 steps): 12 s on 4 vCPUs (AMD EPYC).", "revPBE+D3 single point with band energies, 2 runs (18 atoms, 32 k-points): 8 s (bands at 6 k-points) and 14 s (bands at 25 k-points) on 4 vCPUs (AMD EPYC).", "s-dftd3, D3 dispersion energies at several volumes (18 atoms): 1 s on 4 vCPUs (Intel Xeon).", "Together these used 4.5 vCPU-minutes."]}}